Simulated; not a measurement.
{"material": "amorphous Ho₀.₇Ge₀.₃O₁.₆₅ on 4H-SiC", "family": "amorphous insulators on GaN and silicon carbide", "design": {"channel": "4H-SiC", "host": "Ho", "guest": "Ge", "share": 0.3, "nitrogen": 0}, "what": "one cell of amorphous Ho₀.₇Ge₀.₃O₁.₆₅", "formula": "Ho28Ge12O66", "method": "Quenched from the melt with the learned potential PET-MAD, which also gave the vibrations, and relaxed with its cell in r²SCAN (our DFT code). The gap with vibrations is from one snapshot, so its difference from the gap at rest is noisy. A gap is at Γ. It passes over one filled level for every 20 anions, and up to as many empty ones that are spread over fewer than ten atoms. The optical permittivity is from r²SCAN in VASP.", "check_against_measurements": {"summary": "Barriers for holes were compared with 18 photoemission values from three groups, mostly of simple oxides on GaN. A change of insulator within one group's values was 0.63 eV off, against 1.03 eV for predicting no change, but among the metal oxides alone it was hardly better than predicting no change. Barriers for electrons failed the same check (1.6 eV off, no better than no change), and oxynitrides, the interface's own dipole and the other properties are unchecked.", "properties": {"barrier for holes": {"bar": "missed, with an error in a change of 0.63 eV, where 0.5 was allowed and predicting no change gives 1.03", "least_change_taken_as_resolved": "0.65 eV"}}, "failed": {"barrier for electrons": "an error in a change of 1.63 eV, against a bar of 0.50 and 1.60 for predicting no change"}}, "known_limit": "Against 12 measured cases on GaN and SiC, ten of this method's conduction edges were within about 0.8 eV, as often high as low. MgO's was about 3 eV too low, and that of an oxide of Al and Ti 1.5 eV too high. So a change in the barrier for electrons between insulators was no better than predicting none. Where our DFT code holds a lanthanide's 4f shell in the core, it uses pslibrary's PAW files with an added f projector. That projector was set by agreement with VASP, so a repeat in VASP isn't wholly independent.", "caveats": ["The learned potential treated Ho as Y. DFT has Ho with its 4f shell in the core, so the edges leave out any 4f levels.", "By our own rule, a cell is partly crystallised if its cations' strongest Bragg peak is over half a perfect crystal's. Glassy ones have 0.15 to 0.4 of it, and some lie between.", "The hybrid's gaps of these glasses can miss those of real films by about 2 eV either way. Silica's is 9.9 eV against a measured 8.9 (Afanas'ev and Stesmans, 2000), and MgO's barriers on GaN are 2.3 eV for holes and 0.1 for electrons, against a measured 1.2 and 2.8 (Supardan and colleagues, 2019)."], "quench_ps": 13.8, "partly_crystallised": false, "density_g_cm3": 7.099, "optical_permittivity_zz": 3.499, "gap_ev": {"r2scan": 3.738, "hse06": 4.799, "dielectric_dependent_pbe0": 5.881, "dielectric_dependent_pbe0_with_vibrations": 5.666}, "cations": {"Ge": {"anions_around": 4.167, "median_bond_angstrom": 1.77}, "Ho": {"anions_around": 6.286, "median_bond_angstrom": 2.279}}, "largest_force_left_ev_angstrom": 0.035, "structure_from_learned_potential": {"lattice_angstrom": [[11.629, 0.0, 0.0], [0.0, 11.629, 0.0], [0.0, 0.0, 11.629]], "sites_fractional": [["O", 0.2711, 0.5175, 0.5632], ["O", 0.3791, 0.8889, 0.1931], ["O", 0.0514, 0.2892, 0.8921], ["O", 0.44, 0.744, 0.7807], ["O", 0.6884, 0.3542, 0.6204], ["O", 0.2067, 0.6616, 0.3451], ["Ge", 0.0398, 0.0132, 0.7961], ["Ho", 0.2705, 0.7179, 0.516], ["Ho", 0.6123, 0.6164, 0.1267], ["Ge", 0.7499, 0.9805, 0.242], ["Ge", 0.3223, 0.8463, 0.7761], ["Ge", 0.5318, 0.5905, 0.3854], ["Ho", 0.9645, 0.0417, 0.1136], ["O", 0.6146, 0.8781, 0.6491], ["O", 0.9069, 0.0689, 0.762], ["O", 0.8792, 0.0366, 0.2929], ["Ho", 0.2035, 0.8208, 0.2483], ["O", 0.3458, 0.1337, 0.6], ["O", 0.8304, 0.3343, 0.8174], ["Ho", 0.2495, 0.2015, 0.2661], ["O", 0.2857, 0.8835, 0.4102], ["O", 0.313, 0.8753, 0.9653], ["Ho", 0.1801, 0.1951, 0.9812], ["Ge", 0.291, 0.4391, 0.4384], ["O", 0.0051, 0.6807, 0.9463], ["O", 0.634, 0.5031, 0.3036], ["O", 0.0328, 0.5354, 0.2097], ["O", 0.7014, 0.7438, 0.7993], ["O", 0.5382, 0.7397, 0.0073], ["Ho", 0.2556, 0.533, 0.1945], ["Ho", 0.57, 0.695, 0.6457], ["Ho", 0.7638, 0.7088, 0.3711], ["O", 0.0696, 0.8911, 0.1459], ["Ho", 0.1188, 0.8225, 0.9798], ["O", 0.5706, 0.2894, 0.8436], ["O", 0.3519, 0.4998, 0.8722], ["O", 0.1591, 0.0629, 0.7267], ["O", 0.1318, 0.1355, 0.4023], ["Ho", 0.3703, 0.6667, 0.9621], ["O", 0.5834, 0.1351, 0.6486], ["O", 0.8916, 0.5068, 0.4857], ["O", 0.4574, 0.7123, 0.4884], ["Ho", 0.476, 0.8737, 0.3531], ["Ho", 0.4753, 0.2086, 0.4927], ["O", 0.8547, 0.1789, 0.0094], ["Ho", 0.9104, 0.5932, 0.0762], ["O", 0.613, 0.5326, 0.7625], ["Ge", 0.3788, 0.9707, 0.0666], ["O", 0.4132, 0.9677, 0.7925], ["O", 0.9556, 0.7523, 0.3678], ["Ge", 0.6247, 0.0073, 0.5743], ["O", 0.1665, 0.4268, 0.3489], ["O", 0.3142, 0.2642, 0.8669], ["Ho", 0.9452, 0.133, 0.4449], ["O", 0.7872, 0.6631, 0.1964], ["O", 0.4293, 0.1464, 0.295], ["O", 0.0736, 0.7082, 0.5629], ["O", 0.9107, 0.4026, 0.0545], ["O", 0.2703, 0.86, 0.637], ["O", 0.6426, 0.5962, 0.4973], ["Ho", 0.2106, 0.0206, 0.5427], ["O", 0.3965, 0.5166, 0.3544], ["O", 0.2173, 0.7415, 0.8275], ["O", 0.7732, 0.034, 0.572], ["O", 0.4475, 0.357, 0.6545], ["O", 0.5131, 0.0088, 0.0111], ["Ho", 0.4201, 0.3692, 0.0006], ["Ho", 0.5662, 0.8735, 0.8781], ["Ho", 0.6762, 0.1118, 0.0093], ["Ho", 0.0428, 0.6653, 0.7616], ["O", 0.8639, 0.579, 0.7579], ["O", 0.0794, 0.1899, 0.1516], ["Ge", 0.9113, 0.3024, 0.9404], ["Ho", 0.8118, 0.9005, 0.7227], ["O", 0.687, 0.8799, 0.3307], ["Ge", 0.5571, 0.2064, 0.2432], ["O", 0.8827, 0.2933, 0.3382], ["Ge", 0.7374, 0.5998, 0.8345], ["O", 0.8372, 0.7883, 0.5653], ["O", 0.8964, 0.2536, 0.5821], ["O", 0.5557, 0.2658, 0.1049], ["Ge", 0.974, 0.813, 0.5071], ["Ho", 0.9232, 0.4216, 0.6623], ["O", 0.7834, 0.9621, 0.0949], ["Ho", 0.2662, 0.4153, 0.741], ["O", 0.2938, 0.0902, 0.0955], ["O", 0.6941, 0.0134, 0.8441], ["O", 0.4304, 0.5348, 0.0948], ["O", 0.2282, 0.6929, 0.0976], ["O", 0.7371, 0.5678, 0.9785], ["O", 0.0901, 0.4871, 0.7184], ["O", 0.0216, 0.9536, 0.5188], ["Ho", 0.9995, 0.3473, 0.2131], ["O", 0.0733, 0.0224, 0.9465], ["O", 0.6142, 0.2673, 0.3683], ["O", 0.3312, 0.2993, 0.4237], ["Ho", 0.7694, 0.186, 0.7065], ["Ho", 0.7466, 0.395, 0.427], ["Ge", 0.5805, 0.3838, 0.7236], ["O", 0.999, 0.8629, 0.7861], ["O", 0.2654, 0.345, 0.1176], ["O", 0.6485, 0.0896, 0.2084], ["Ho", 0.0398, 0.5783, 0.3953], ["O", 0.5493, 0.7071, 0.2879], ["O", 0.5348, 0.019, 0.4575], ["Ho", 0.4244, 0.1493, 0.7625]]}, "structure_after_r2scan": {"lattice_angstrom": [[11.542, -0.02, 0.075], [-0.02, 11.57, -0.161], [0.075, -0.161, 11.468]], "sites_fractional": [["O", 0.2678, 0.5229, 0.5613], ["O", 0.3744, 0.8869, 0.1963], ["O", 0.0526, 0.2944, 0.9049], ["O", 0.4411, 0.7451, 0.7787], ["O", 0.7, 0.3584, 0.6206], ["O", 0.2153, 0.6554, 0.3453], ["Ge", 0.0362, 0.0117, 0.798], ["Ho", 0.2714, 0.7188, 0.521], ["Ho", 0.6127, 0.6201, 0.1195], ["Ge", 0.7468, 0.9788, 0.2418], ["Ge", 0.322, 0.8472, 0.7819], ["Ge", 0.5354, 0.587, 0.3813], ["Ho", 0.9664, 0.0428, 0.1172], ["O", 0.6139, 0.8819, 0.6413], ["O", 0.9012, 0.0676, 0.7712], ["O", 0.8779, 0.0317, 0.2944], ["Ho", 0.2002, 0.8159, 0.2514], ["O", 0.3497, 0.1286, 0.6062], ["O", 0.8309, 0.3342, 0.8211], ["Ho", 0.2416, 0.2072, 0.2715], ["O", 0.2843, 0.8789, 0.4153], ["O", 0.3116, 0.8726, 0.965], ["Ho", 0.1839, 0.199, 0.9835], ["Ge", 0.2923, 0.4384, 0.437], ["O", 0.0047, 0.6796, 0.946], ["O", 0.648, 0.5089, 0.2956], ["O", 0.0278, 0.5343, 0.2137], ["O", 0.7033, 0.7508, 0.7979], ["O", 0.536, 0.7406, 0.0053], ["Ho", 0.2584, 0.5292, 0.1891], ["Ho", 0.5734, 0.6989, 0.6428], ["Ho", 0.7648, 0.7092, 0.3658], ["O", 0.0704, 0.8921, 0.1495], ["Ho", 0.1173, 0.8219, 0.9805], ["O", 0.5679, 0.2995, 0.8399], ["O", 0.3538, 0.4977, 0.8661], ["O", 0.1524, 0.0688, 0.7269], ["O", 0.1313, 0.1285, 0.4033], ["Ho", 0.3693, 0.6646, 0.9588], ["O", 0.5873, 0.1412, 0.6419], ["O", 0.9002, 0.498, 0.4873], ["O", 0.4578, 0.7089, 0.4883], ["Ho", 0.472, 0.8683, 0.3552], ["Ho", 0.4707, 0.2107, 0.4924], ["O", 0.8561, 0.1787, 0.0165], ["Ho", 0.9106, 0.595, 0.0775], ["O", 0.613, 0.5403, 0.7587], ["Ge", 0.3759, 0.9706, 0.0713], ["O", 0.4149, 0.9697, 0.7988], ["O", 0.9601, 0.7447, 0.3659], ["Ge", 0.6271, 0.0101, 0.5654], ["O", 0.1726, 0.4206, 0.3387], ["O", 0.3166, 0.2627, 0.8626], ["Ho", 0.9455, 0.1286, 0.4473], ["O", 0.7854, 0.6779, 0.1871], ["O", 0.4233, 0.1583, 0.2957], ["O", 0.0737, 0.7069, 0.5637], ["O", 0.8969, 0.4053, 0.0621], ["O", 0.2684, 0.8643, 0.6432], ["O", 0.6449, 0.5926, 0.4952], ["Ho", 0.21, 0.0207, 0.5465], ["O", 0.4061, 0.5008, 0.3503], ["O", 0.2168, 0.7362, 0.8263], ["O", 0.7773, 0.0345, 0.5677], ["O", 0.4534, 0.3646, 0.6434], ["O", 0.5133, 0.0065, 0.0192], ["Ho", 0.4254, 0.3691, 0.9924], ["Ho", 0.564, 0.8754, 0.8796], ["Ho", 0.6783, 0.1101, 0.0139], ["Ho", 0.045, 0.6618, 0.7608], ["O", 0.8656, 0.5809, 0.7515], ["O", 0.0778, 0.1948, 0.1567], ["Ge", 0.9086, 0.303, 0.9456], ["Ho", 0.8088, 0.903, 0.7198], ["O", 0.6848, 0.8775, 0.3314], ["Ge", 0.5547, 0.2106, 0.2419], ["O", 0.8771, 0.2868, 0.3439], ["Ge", 0.7393, 0.6062, 0.8305], ["O", 0.8332, 0.7868, 0.5613], ["O", 0.9077, 0.2446, 0.5924], ["O", 0.5576, 0.2626, 0.0998], ["Ge", 0.9738, 0.81, 0.5077], ["Ho", 0.9261, 0.4172, 0.6624], ["O", 0.7826, 0.9628, 0.0916], ["Ho", 0.2686, 0.4087, 0.7349], ["O", 0.2873, 0.0885, 0.1003], ["O", 0.6859, 0.0198, 0.8414], ["O", 0.4315, 0.5354, 0.09], ["O", 0.226, 0.6901, 0.0962], ["O", 0.7398, 0.5714, 0.9743], ["O", 0.093, 0.4824, 0.7186], ["O", 0.0208, 0.9515, 0.5216], ["Ho", 0.9874, 0.3478, 0.2148], ["O", 0.0738, 0.0206, 0.9492], ["O", 0.6075, 0.2785, 0.3687], ["O", 0.3132, 0.2941, 0.4474], ["Ho", 0.7714, 0.1867, 0.7078], ["Ho", 0.7447, 0.4, 0.4275], ["Ge", 0.5837, 0.39, 0.7185], ["O", 0.9953, 0.8606, 0.7839], ["O", 0.2699, 0.3433, 0.109], ["O", 0.6478, 0.0912, 0.2134], ["Ho", 0.0461, 0.5744, 0.3988], ["O", 0.5451, 0.704, 0.2846], ["O", 0.5339, 0.0217, 0.4503], ["Ho", 0.4343, 0.1467, 0.7645]]}, "run_times": ["r²SCAN and HSE06 on the channel's crystal in our DFT code (8 atoms): 8 s on 16 vCPUs (Intel Xeon).", "melt, quench and vibrations of the glass with PET-MAD, 6 runs (106 atoms): 1,699 to 2,194 s each on 4 vCPUs (AMD EPYC).", "r²SCAN relaxation of the glass in our DFT code, 6 runs (106 atoms): 118 to 407 s each on 16 vCPUs (AMD EPYC, Intel Xeon).", "levels of the glass in our DFT code, once with HSE06 and twice with dielectric-dependent PBE0, 6 runs (106 atoms): 286 to 583 s each on 16 vCPUs (AMD EPYC, Intel Xeon).", "melt and quench of the insulator on the channel with PET-MAD, 10 runs (278 atoms): 779 to 1,866 s each on 16 vCPUs (AMD EPYC, Intel Xeon).", "r²SCAN relaxation of the stack in our DFT code, 10 runs (374 atoms): 224 to 546 s each on 16 vCPUs (AMD EPYC, Intel Xeon)."]}